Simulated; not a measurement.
{"formula": "PrMgPt", "space_group": "P-62m", "property": "surface energy and work function", "of": {"face": "(1 0 -1 0)", "termination": "Pr, with Pt at 0.53 Å beneath it as cut"}, "method": {"name": "r²SCAN on a slab", "program": "our DFT code", "known_error": "In our r²SCAN tests, work functions were 0.2 eV too low on average and up to 0.7 (37 faces of 16 crystals), and five elements' mean surface energies within 21% of measurement; compounds' are untested."}, "notes": ["The surface stress is rough: in our test on one face of a metal, it went from 0.8 to 1.9 N/m with the mesh and the thickness.", "The cut breaks 12.7 Pr–Mg (3.36 Å), 12.7 Pr–Pt (3.08 Å) and 6.4 Mg–Pt (2.97 Å) bonds per nm², for the two new faces together.", "The slab is bare and stoichiometric. A learned potential (PET-OMat) chose its cut and starting positions, from which r²SCAN relaxed it. A reconstruction may have been missed, and no other thickness was tried.", "The values leave out spin–orbit coupling.", "The remaining notes are on the crystal's structure and ground state.", "Pr is calculated as trivalent, with its 4f electrons held in the core, so their moment and levels are left out. Its PAW file is pslibrary's, regenerated with an added f projector that was set by agreement with VASP.", "The ground state's values with spin–orbit coupling are our DFT code's without it, plus the changes that VASP finds in r²SCAN, since our DFT code can't add it with our PAW files that hold 4f electrons in the core."], "values": {"surface_energy_J_per_m2": 1.13, "work_function_eV": 2.82, "tensile_surface_stress_averaged_over_directions_N_per_m": 0.4, "outer_atoms_move_out_from_slab_middle_A": {"Pr": -0.14}}, "structure": {"cell": {"a": 7.602, "c": 4.132}, "sites": [["Pr", "3f", 0.4136, 0, 0], ["Mg", "3g", 0.7626, 0, 0.5], ["Pt", "1a", 0, 0, 0], ["Pt", "2d", "1/3", "2/3", 0.5]], "relaxed_in": "r²SCAN", "starting_structure": "a measured one from the Crystallography Open Database", "slab": {"atoms": 18, "thickness_A": 13.2, "surface_cell": {"a": 4.13, "b": 7.6, "gamma": 90.0}}}, "ground_state": {"method": "r²SCAN", "program": "our DFT code", "energy_above_hull_meV_per_atom": 0, "magnetic_order_without_4f_moments": "none"}, "run_times": {"this_property": ["The learned potential PET-OMat, first guess at the structure, which DFT may not use (9 atoms): 8 s on 4 vCPUs (AMD EPYC).", "The learned potential PET-OMat, screening and relaxations of candidate slabs, 3 runs (at most 112 atoms): from 17 s (1 face) to 2.0 min (10 faces) on 16 vCPUs, summing to 2.9 min.", "Our DFT code, r²SCAN relaxation in a fixed cell, 4 runs (cell with vacuum): from 32 s (27 atoms, 25 k-points, 4 steps) to 5.2 min (54 atoms, 18 k-points, 5 steps) on 16 vCPUs (Intel Xeon), summing to 7.3 min.", "Our DFT code, r²SCAN single point, 5 runs: from 44 s (27 atoms, 64 k-points, cell with vacuum) to 4.1 min (54 atoms, 42 k-points, cell with vacuum) on 16 vCPUs (Intel Xeon), summing to 8.5 min.", "Our DFT code, r²SCAN single point, 3 runs (9 atoms): from 51 s (1,024 k-points) to 2.9 min (1,260 k-points) on 4 vCPUs (Intel Xeon), summing to 6.0 min.", "Together these used 5.4 vCPU-hours.", "These runs were for 4 cuts of its faces together."]}}